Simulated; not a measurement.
{"formula": "Na2AgPbCl8", "space_group": "P-1", "property": "band gap", "method": {"name": "HSE06, without phonons or spin–orbit coupling, but for the values that name the coupling", "program": "dft", "known_error": "We have no test on such magnets, and in our tests on 44 magnetic insulators of 3d metals HSE06 missed the measured gap by 0.7 eV on average."}, "notes": ["Whether the gap is direct is judged in the zone of the magnetic cell, which is twice as large as the crystal's primitive cell and folds its bands.", "That is with the moments along c, and is only an estimate, since a magnet's band edges may be other states in the two methods.", "The remaining notes are on the crystal's structure and ground state.", "r²SCAN+rVV10 can choose the wrong magnetic order, or give one to a crystal that really has none."], "values": {"band_gap_eV": 1.65, "gap_type": "indirect", "least_direct_gap_eV": 1.69, "band_gap_with_spin_orbit_eV": 1.65, "sizes_of_the_largest_moments_within_atomic_spheres_μB": {"Ag": 0.42, "Cl": 0.12}}, "structure": {"cell": {"a": 6.087, "b": 6.292, "c": 8.072, "alpha": 86.21, "beta": 85.16, "gamma": 85.44}, "sites": [["Na", "2i", 0.4915, 0.4804, 0.7594], ["Ag", "1a", 0, 0, 0], ["Pb", "1b", 0, 0, 0.5], ["Cl", "2i", 0.2118, 0.1399, 0.7377], ["Cl", "2i", 0.2435, 0.6549, 0.5079], ["Cl", "2i", 0.2568, 0.1525, 0.2719], ["Cl", "2i", 0.2466, 0.6795, 1.0036]], "relaxed_in": "r²SCAN+rVV10", "starting_structure": "a calculated one from the Alexandria database"}, "ground_state": {"method": "r²SCAN+rVV10", "program": "dft", "energy_above_hull_meV_per_atom": 59, "band_gap_eV": 0.69, "band_gap_with_spin_orbit_eV": 0.69, "magnetic_order": "antiferromagnetic"}, "notes_on_the_results": {"notes": ["Spin–orbit coupling doesn't change the gap in r²SCAN+rVV10 on this structure, and so is taken not to change HSE06's.", "The coupling changes the ground state's gap by at most a third, and on average narrows its direct gaps by under a third of the least one, so the bands are taken not to be inverted by it."]}, "run_times": {"this_property": ["HSE06 single point with band energies (24 atoms, 12 k-points, bands at 11 k-points, spin-polarised): 74 s on 32 vCPUs (Intel Xeon)."]}}